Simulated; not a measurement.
{"formula": "ZnF6", "space_group": "P-1", "property": "effective masses", "method": {"name": "r²SCAN+rVV10 without spin–orbit coupling or phonons, as the bare bands' conductivity masses, averaged over each edge's carriers at 300 K", "program": "The DFT code and BoltzTraP2 26.3.1"}, "notes": ["A carrier's mass is the harmonic mean over directions.", "The distance to the next band is the least at one k-point, among the states within 0.1 eV of the edge.", "Values are capped at 50 mₑ. A heavier mass is only rough, and the interpolation's noise can make it far too light.", "Coordinates of k are in the reciprocal axes of the conventional cell.", "The remaining notes are on the crystal's structure and ground state.", "The gap of a halide in r²SCAN+rVV10 is typically 25 to 35% too narrow, by our tests."], "caution": "Some of these results are doubtful; see the notes after them.", "structure": {"cell": {"a": 2.973, "b": 5.263, "c": 5.684, "alpha": 98.42, "beta": 95.73, "gamma": 88.01}, "sites": [["Zn", "1a", 0, 0, 0], ["F", "2i", 0.0073, 0.6518, 0.2012], ["F", "2i", 0.2021, 0.7259, 0.4423], ["F", "2i", 0.4742, 0.839, 0.812]], "relaxed_in": "r²SCAN+rVV10", "starting_structure": "a calculated one from the Alexandria database"}, "values": {"electron_mass_mₑ": 1.9, "electron_masses_by_direction_mₑ": {"at 17° from the normal to the ab plane": 0.81, "at 27° from [1−10]": 4.7, "at 15° from [110]": 9.3}, "electron_density_of_states_mass_mₑ": 2.9, "effective_density_of_conduction_states_at_300_K_per_cm3": 1.3e+20, "conduction_bottom_at": "zone-boundary point k = (0, 0, 0.5)", "distance_to_the_next_conduction_band_eV": 0.48, "hole_mass_mₑ": 3.2, "hole_masses_by_direction_mₑ": {"along a": 1.1, "at 9° from the normal to the ab plane": "over 50", "at 9° from b": "over 50"}, "hole_density_of_states_mass_mₑ": 15, "effective_density_of_valence_states_at_300_K_per_cm3": 1.4e+21, "valence_top_at": "zone-boundary point k = (0, 0.5, 0)", "distance_to_the_next_valence_band_eV": 1.25}, "ground_state": {"method": "r²SCAN+rVV10", "program": "dft", "energy_above_hull_meV_per_atom": 125, "magnetic_order": "none"}, "notes_on_the_results": {"notes": ["The valence band comes within 0.02 eV of its top at the zone-boundary point k = (0, 0, 0.5) too.", "Holes, whose edge lies at the zone-boundary point k = (0, 0.5, 0): 1.08 mₑ along a, 470 at 9° from the normal to the ab plane and 5000 at 9° from b, with a harmonic mean of 3.22. Their band comes within 0.02 eV of that edge at the zone-boundary point k = (0, 0, 0.5), where the gap counts as direct. Their density-of-states mass, with all bands and valleys, is 14.8 mₑ. At the edge's own wavevector, the next band lies 1.33 eV lower. Among the states within 0.1 eV of the edge, that vertical distance falls to about 1.25 eV.", "The gap of these bands, 1.75 eV, is well under HSE06's with spin–orbit coupling, 3.70, so their edges may be other states than the real ones, or have other shapes."], "on_the_method": {"known_error": "We have no test on bands as narrow as its holes', whose masses depend strongly on the functional, and whose real carriers often hop as small polarons."}}, "run_times": {"this_property": ["r²SCAN+rVV10 single point with band energies, 5 runs (7 atoms, 112 k-points): from 4 s (bands at 262 k-points) to 6 s (bands at 320 k-points) on 16 vCPUs (AMD EPYC), summing to 26 s.", "BoltzTraP2, band interpolation and Boltzmann transport (7 atoms, 2 bands, 815 irreducible k-points): 29 s on 4 vCPUs (AMD EPYC).", "Together these used 8.9 vCPU-minutes."]}}